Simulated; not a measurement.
{"material": "amorphous SiO₂/largely crystalline HfO₂ with an oxide layer of 50% Lu and 50% Mg", "family": "dipole layers between amorphous silica and largely crystalline hafnia", "design": {"dopant": "Mg", "codopant": "Lu", "share": 50}, "added_cations_1e14_per_cm2": {"Lu": 3.63, "Mg": 3.63}, "method": "Learned potentials made this structure. NEP89 quenched the two films, and PET-MAD relaxed them, and then, with every mass set to 25 u, melted the middle of the stack at 5000 K, held it at 3200 K for 4.5 ps, cooled it to 1400 K in 9 ps and then to 100 K, and relaxed it. r²SCAN at 500 eV (PAW, Γ point, dipole correction) then relaxed it for up to 12 steps, towards 0.12 eV/Å. Atoms tagged 0 stayed where the potentials put them, and those tagged 2 moved as one body. The undoped stacks' and crystalline oxides' values were calculated beforehand in the DFT code, with the same PAW files. A threshold shift is the vacuum step of a blank, which is the same stack with a layer of HfO₂, less this stack's.", "check_against_measurements": "This method missed its check: for six elements, differences between mean shifts were 0.32 V off, where 0.25 was allowed and predicting no change gives 0.44. That supports a large change's direction, and not its size. The other quantities are unchecked. No measured shift was compared for Lu.", "limits": "There is no silicon channel, gate metal or fixed charge, and the layer was put at the interface by hand. The potentials have no explicit long-range electrostatics. PET-MAD's energies favour large dipoles more than r²SCAN's do, so it probably exaggerates differences between layers. The slab's free faces can set its gap. The melt's height is fixed by an assumed volume for each oxide, which the added thickness mostly repeats.", "note": "This is one small glass. Its step scatters from glass to glass by 0.6 to 1.2 V, depending on the layer, so only the mean of many is a prediction. A state's shares are as the DFT code divides it among the atoms, and another division would give other shares.", "zero_of_the_shifts": "The blank only adds HfO₂ to HfO₂, which should shift nothing, yet its vacuum step lies 0.26 ± 0.05 V from that of the stack with no layer, for an unknown cause. So the zero of these shifts is unsure by about that much, and those from the blank were mostly more negative than the measured ones.", "threshold_shift_of_all_cells_V": {"mean": -0.289, "standard_error": 0.077, "cells": 128, "mean_from_the_stack_with_no_layer": -0.025}, "r2SCAN": {"vacuum_step_hafnia_less_silica_eV": -0.523, "slab_gap_eV": 4.114, "highest_filled_state_shares": {"O": 0.96, "Si": 0.0, "Hf": 0.04, "Lu": 0.0, "Mg": 0.0}, "lowest_empty_state_shares": {"O": 0.51, "Si": 0.04, "Hf": 0.4, "Lu": 0.03, "Mg": 0.02}, "threshold_shift_V": -1.137, "largest_force_left_eV_per_angstrom": 0.102, "dopants": {"Lu": {"effective_coordination_number": 5.46, "oxygen_bond_angstrom": 2.227, "share_of_its_oxygens_on_Si": 0.57, "share_of_its_oxygens_on_Hf": 0.52}, "Mg": {"effective_coordination_number": 4.62, "oxygen_bond_angstrom": 2.057, "share_of_its_oxygens_on_Si": 0.56, "share_of_its_oxygens_on_Hf": 0.5}}, "Si_O_Si_bridges": 40, "oxygens_on_one_Si": 16, "O_O_bonds": 0}, "structure_from_the_learned_potentials": {"cell_angstrom": [10.5, 10.5, 28.0], "elements": "O O O O O O Si O O O O Si O Si O O O O O O Si Si O O O Si O O Si Si O O Si O O O Si Si O O O Si O Si O Si O O O O O Si Si Si O O Si Si O Si O Si O Si O O O Si O O O Si O Hf Hf O O Hf O Hf Hf O O Hf O O Hf O O O O O Hf Hf Hf O O O O O O Hf O Hf O O O Hf O Hf O Hf Hf Hf O O Hf O O O O O O Hf O O O O O O O O Hf O O O Hf Hf O O Hf Hf O O O O O O O Lu Lu Mg Mg Lu O O O O Lu O Mg Mg", "tags": "011100101001001010101011100101000010110010110100011001110010010011011101122211221122222221111111222122221222111221111121211112221121122121222111111111111111111111", "positions_angstrom": [[5.513, 0.102, 5.342], [9.52, 0.728, 9.617], [10.252, 6.244, 12.089], [5.854, 6.974, 10.418], [1.048, 9.253, 6.105], [4.401, 6.578, 8.23], [4.356, 3.402, 9.458], [0.268, 1.223, 5.3], [8.118, 9.928, 14.213], [9.171, 1.807, 7.286], [7.974, 6.078, 5.172], [4.95, 1.382, 11.732], [6.774, 4.021, 6.151], [9.333, 6.546, 7.914], [8.394, 9.727, 11.451], [2.059, 8.61, 8.419], [9.052, 3.152, 16.853], [5.366, 3.629, 8.232], [9.61, 6.572, 9.519], [2.837, 3.448, 8.792], [5.012, 7.708, 9.198], [8.251, 4.642, 5.951], [4.548, 4.627, 10.533], [10.165, 8.832, 13.194], [8.037, 1.87, 11.504], [6.03, 10.327, 8.356], [4.247, 4.987, 6.188], [7.577, 7.741, 13.053], [10.263, 1.562, 8.439], [2.276, 8.768, 10.003], [8.074, 7.434, 7.359], [4.642, 2.486, 5.933], [9.298, 1.867, 5.666], [9.106, 3.44, 5.229], [6.795, 0.284, 9.701], [2.879, 0.58, 5.84], [8.57, 9.049, 12.908], [10.293, 7.523, 16.121], [4.71, 0.629, 7.815], [7.489, 8.835, 5.245], [5.601, 2.453, 12.722], [4.408, 0.924, 6.225], [1.381, 7.618, 10.757], [1.923, 1.018, 11.655], [7.22, 0.104, 7.302], [5.642, 5.547, 11.294], [5.75, 8.758, 8.118], [9.016, 5.047, 7.34], [2.831, 7.26, 6.284], [1.629, 2.431, 10.901], [5.442, 10.378, 11.88], [1.318, 0.357, 6.221], [1.547, 7.996, 7.011], [1.482, 3.518, 9.707], [8.315, 4.496, 13.959], [1.224, 5.038, 10.19], [7.268, 7.373, 5.926], [4.265, 6.544, 6.608], [3.744, 6.503, 15.236], [5.257, 3.793, 6.619], [1.049, 0.831, 7.758], [4.042, 5.51, 13.978], [5.643, 7.14, 5.965], [7.098, 10.354, 5.69], [4.685, 2.025, 10.242], [3.893, 8.464, 10.17], [0.276, 7.023, 7.294], [8.176, 0.579, 10.568], [4.771, 4.186, 14.532], [0.2, 3.049, 8.883], [8.124, 0.929, 5.028], [0.32, 6.322, 10.6], [6.748, 2.534, 15.232], [0.386, 1.881, 22.541], [0.386, 7.136, 22.539], [5.639, 3.034, 22.963], [9.376, 9.823, 19.109], [8.252, 1.514, 16.027], [9.14, 8.285, 22.964], [9.137, 9.721, 21.435], [0.591, 2.854, 17.035], [7.324, 10.359, 16.876], [2.131, 8.283, 22.965], [7.386, 7.137, 22.544], [7.386, 0.632, 20.955], [3.886, 0.631, 20.953], [2.136, 4.47, 21.442], [5.637, 8.285, 22.972], [9.137, 5.843, 22.913], [5.163, 6.868, 18.618], [5.674, 4.523, 19.343], [10.197, 0.941, 16.645], [3.622, 0.857, 17.286], [0.566, 9.908, 17.815], [5.323, 3.43, 16.441], [9.798, 9.074, 16.078], [7.39, 3.358, 21.148], [3.886, 5.883, 20.957], [0.389, 5.874, 20.96], [7.476, 7.79, 17.868], [0.388, 3.348, 21.15], [3.886, 7.134, 22.544], [5.633, 0.594, 22.909], [2.135, 9.719, 21.434], [1.1, 7.127, 15.192], [0.386, 8.598, 21.141], [2.139, 5.841, 22.914], [5.638, 4.474, 21.438], [2.569, 4.95, 13.603], [3.824, 5.257, 18.8], [5.306, 8.692, 14.735], [5.636, 9.722, 21.44], [9.14, 4.472, 21.441], [7.44, 9.568, 18.664], [1.809, 1.455, 17.909], [0.636, 4.933, 17.116], [3.319, 8.481, 15.291], [9.037, 1.76, 14.247], [2.134, 3.03, 22.971], [3.903, 1.763, 15.59], [3.887, 3.357, 21.153], [3.634, 4.437, 17.007], [1.994, 4.514, 19.363], [3.898, 8.424, 18.886], [2.976, 8.472, 13.33], [9.135, 0.591, 22.908], [3.887, 8.605, 21.155], [0.386, 0.624, 20.956], [7.016, 4.891, 11.701], [1.415, 3.125, 15.335], [7.385, 5.884, 20.96], [1.094, 0.975, 12.999], [7.548, 2.844, 13.223], [9.137, 3.033, 22.968], [5.634, 5.843, 22.912], [6.765, 4.884, 16.95], [7.387, 1.888, 22.537], [0.56, 5.943, 18.835], [7.386, 8.605, 21.153], [2.135, 0.589, 22.906], [3.885, 1.884, 22.538], [7.099, 5.87, 18.692], [2.159, 9.561, 19.118], [2.576, 6.884, 18.575], [1.968, 10.218, 10.662], [4.129, 9.341, 17.108], [3.396, 1.316, 12.328], [4.859, 6.175, 12.678], [5.109, 2.004, 17.829], [5.112, 8.514, 12.636], [0.041, 0.045, 14.54], [1.096, 7.49, 13.101], [8.458, 4.785, 15.871], [3.019, 2.755, 13.991], [5.565, 9.586, 19.363], [8.951, 6.702, 15.738], [1.846, 9.837, 16.005], [0.261, 7.653, 17.717], [7.36, 8.469, 15.589], [9.09, 5.344, 19.088], [1.991, 5.266, 15.683], [8.397, 5.932, 12.696]]}, "structure_after_r2SCAN": {"cell_angstrom": [10.5, 10.5, 28.0], "elements": "O O O O O O Si O O O O Si O Si O O O O O O Si Si O O O Si O O Si Si O O Si O O O Si Si O O O Si O Si O Si O O O O O Si Si Si O O Si Si O Si O Si O Si O O O Si O O O Si O Hf Hf O O Hf O Hf Hf O O Hf O O Hf O O O O O Hf Hf Hf O O O O O O Hf O Hf O O O Hf O Hf O Hf Hf Hf O O Hf O O O O O O Hf O O O O O O O O Hf O O O Hf Hf O O Hf Hf O O O O O O O Lu Lu Mg Mg Lu O O O O Lu O Mg Mg", "tags": "011100101001001010101011100101000010110010110100011001110010010011011101122211221122222221111111222122221222111221111121211112221121122121222111111111111111111111", "positions_angstrom": [[5.513, 0.102, 5.342], [9.54, 0.68, 9.576], [10.156, 6.277, 12.07], [5.829, 6.961, 10.408], [1.048, 9.253, 6.105], [4.401, 6.578, 8.23], [4.347, 3.377, 9.443], [0.268, 1.223, 5.3], [7.845, 10.034, 14.097], [9.171, 1.807, 7.286], [7.974, 6.078, 5.172], [4.925, 1.343, 11.657], [6.774, 4.021, 6.151], [9.333, 6.546, 7.914], [8.29, 9.768, 11.366], [2.059, 8.61, 8.419], [8.784, 3.084, 16.856], [5.366, 3.629, 8.232], [9.566, 6.564, 9.511], [2.837, 3.448, 8.792], [5.004, 7.705, 9.198], [8.251, 4.642, 5.951], [4.546, 4.586, 10.518], [9.982, 8.946, 13.14], [8.164, 1.961, 11.402], [6.03, 10.327, 8.356], [4.247, 4.987, 6.188], [7.416, 7.81, 12.982], [10.263, 1.562, 8.439], [2.243, 8.752, 10.002], [8.074, 7.434, 7.359], [4.642, 2.486, 5.933], [9.298, 1.867, 5.666], [9.106, 3.44, 5.229], [6.784, 0.4, 9.657], [2.879, 0.58, 5.84], [8.384, 9.144, 12.845], [10.038, 7.597, 15.909], [4.71, 0.629, 7.815], [7.489, 8.835, 5.245], [5.698, 2.402, 12.526], [4.408, 0.924, 6.225], [1.307, 7.623, 10.727], [1.931, 1.014, 11.598], [7.22, 0.104, 7.302], [5.584, 5.541, 11.297], [5.75, 8.758, 8.118], [9.016, 5.047, 7.34], [2.831, 7.26, 6.284], [1.635, 2.45, 10.888], [5.364, 10.319, 11.736], [1.318, 0.357, 6.221], [1.547, 7.996, 7.011], [1.478, 3.533, 9.692], [8.327, 4.495, 13.967], [1.187, 5.045, 10.186], [7.268, 7.373, 5.926], [4.265, 6.544, 6.608], [3.489, 6.482, 15.052], [5.257, 3.793, 6.619], [1.049, 0.831, 7.758], [3.779, 5.459, 13.82], [5.643, 7.14, 5.965], [7.098, 10.354, 5.69], [4.596, 1.97, 10.172], [3.853, 8.425, 10.168], [0.276, 7.023, 7.294], [8.179, 0.64, 10.512], [4.5, 4.102, 14.278], [0.196, 3.049, 8.876], [8.124, 0.929, 5.028], [0.259, 6.31, 10.598], [6.586, 2.527, 15.053], [-0.017, 1.764, 22.247], [-0.017, 7.019, 22.245], [5.236, 2.918, 22.668], [8.992, 9.748, 18.899], [8.038, 1.499, 15.898], [8.737, 8.169, 22.67], [8.734, 9.604, 21.141], [0.339, 2.874, 17.046], [7.028, 10.374, 16.695], [1.728, 8.167, 22.671], [6.983, 7.021, 22.25], [6.983, 0.515, 20.66], [3.482, 0.515, 20.658], [1.733, 4.354, 21.148], [5.234, 8.169, 22.678], [8.734, 5.727, 22.619], [4.765, 6.775, 18.34], [5.282, 4.437, 19.043], [9.984, 0.969, 16.589], [3.332, 0.82, 17.044], [0.201, 9.887, 17.698], [5.082, 3.364, 16.174], [9.575, 9.156, 15.903], [6.987, 3.241, 20.854], [3.483, 5.766, 20.663], [-0.014, 5.758, 20.666], [7.096, 7.787, 17.643], [-0.015, 3.232, 20.856], [3.483, 7.017, 22.25], [5.23, 0.477, 22.615], [1.732, 9.602, 21.14], [0.89, 7.216, 15.038], [-0.017, 8.482, 20.847], [1.736, 5.725, 22.62], [5.235, 4.358, 21.144], [2.282, 4.941, 13.453], [3.434, 5.149, 18.511], [5.061, 8.663, 14.611], [5.233, 9.606, 21.146], [8.737, 4.356, 21.147], [7.044, 9.564, 18.456], [1.615, 1.464, 17.806], [0.149, 5.005, 16.782], [3.06, 8.468, 15.113], [8.962, 1.792, 14.175], [1.731, 2.914, 22.676], [3.635, 1.739, 15.353], [3.484, 3.24, 20.859], [3.319, 4.368, 16.715], [1.528, 4.365, 18.984], [3.516, 8.325, 18.633], [2.775, 8.52, 13.149], [8.732, 0.474, 22.614], [3.484, 8.489, 20.861], [-0.017, 0.508, 20.662], [6.964, 4.941, 11.764], [1.093, 3.069, 15.295], [6.982, 5.768, 20.666], [1.092, 1.062, 12.95], [7.557, 2.9, 13.119], [8.734, 2.917, 22.673], [5.231, 5.727, 22.618], [6.508, 4.864, 16.677], [6.984, 1.771, 22.243], [0.166, 5.934, 18.561], [6.982, 8.489, 20.859], [1.732, 0.472, 22.612], [3.482, 1.767, 22.244], [6.692, 5.836, 18.408], [1.787, 9.446, 18.914], [2.192, 6.779, 18.294], [1.925, 10.216, 10.619], [3.822, 9.287, 16.91], [3.388, 1.294, 12.288], [4.667, 6.16, 12.58], [4.866, 1.94, 17.56], [4.957, 8.485, 12.524], [-0.058, 0.159, 14.47], [0.915, 7.615, 12.974], [8.442, 4.817, 15.891], [2.59, 2.736, 13.859], [5.161, 9.503, 19.101], [8.705, 6.795, 15.476], [1.635, 9.913, 15.815], [-0.073, 7.678, 17.521], [7.092, 8.494, 15.417], [8.698, 5.358, 18.761], [1.654, 5.262, 15.472], [8.327, 6.01, 12.812]]}, "run_times": ["melt and quench of 2 cells with the learned potential PET-MAD, 64 runs (162 atoms): 2,270 to 4,951 s each on 4 vCPUs (AMD EPYC, Intel Xeon).", "r²SCAN relaxation, 128 runs (162 atoms): 87 to 965 s each on 16 vCPUs (AMD EPYC, Intel Xeon).", "HSE06 single point, 4 runs (162 atoms): 624 to 1,263 s each on 16 vCPUs (AMD EPYC, Intel Xeon)."]}